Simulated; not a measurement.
{"formula": "KLiSiP2", "space_group": "C2/m", "property": "Bader charges", "method": {"name": "r²SCAN, with Bader's analysis of the density", "program": "our DFT code", "known_error": "In our tests on over 100 crystals, our DFT code's and VASP's mean charges of an element differed by 0.01 e in the median, and by about 0.3 e at most, in perchlorates, where our DFT code's match a calculation with all the electrons."}, "notes": ["Sites are numbered by element in the order of the structure's list, and are given only where an element's atoms differ by 0.05 e or more.", "A Bader charge is not an oxidation state: in a salt it's usually smaller, and in an alloy it also counts how the atoms share the space.", "Our own script averages the atoms' charges, and gives any maximum of the density on a bond between two like atoms of a non-metal or metalloid to those atoms."], "structure": {"cell": {"a": 12.873, "b": 3.761, "c": 9.256, "beta": 99.44}, "sites": [["K", "4i", 0.1476, 0, 0.1562], ["Li", "4i", 0.1925, 0, 0.5697], ["Si", "4i", 0.4435, 0, 0.3441], ["P", "4i", 0.1127, 0, 0.7961], ["P", "4i", 0.385, 0, 0.5635]], "relaxed_in": "r²SCAN", "starting_structure": "a calculated one from the Alexandria database"}, "values": {"mean_charges_e": {"K": 0.8, "Li": 0.85, "Si": 1.85, "P": -1.75}, "charges_of_unlike_sites_e": {"P1": -1.61, "P2": -1.89}, "mean_basin_volumes_Å3": {"K": 23.1, "Li": 3.3, "Si": 10.4, "P": 36.4}}, "ground_state": {"method": "r²SCAN", "program": "our DFT code", "energy_above_hull_meV_per_atom": 51, "magnetic_order": "none"}, "notes_on_the_results": {"notes": ["The remaining notes are on the crystal's structure and ground state.", "At its size, the gap in r²SCAN is typically 20 to 40% too narrow, by our tests, and can be under half the real one."]}, "run_times": {"this_property": ["Our DFT code, r²SCAN single point with Bader charges (10 atoms, 180 k-points): 34 s on 4 vCPUs (Intel Xeon)."]}}